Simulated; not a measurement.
{"formula": "YSc4In5", "space_group": "P4/mmm", "property": "a calculation that gave no result", "of": {"calculation": "magnetocrystalline anisotropy", "settings": {"functional": "r2SCAN", "self-consistent": false}}, "method": {"name": "magnetocrystalline anisotropy, for the crystal as relaxed in r²SCAN", "program": "dft"}, "notes": ["The remaining notes are on the crystal's structure and ground state.", "r²SCAN can give a metal moments that are too large, or that the real one lacks, and can choose the wrong order."], "caution": "The crystal's structure or ground state is in some doubt; see the notes after the results.", "structure": {"cell": {"a": 3.261, "c": 21.684}, "sites": [["Y", "1a", 0, 0, 0], ["Sc", "2g", 0, 0, 0.2055], ["Sc", "2g", 0, 0, 0.4018], ["In", "1d", 0.5, 0.5, 0.5], ["In", "2h", 0.5, 0.5, 0.1077], ["In", "2h", 0.5, 0.5, 0.3036]], "relaxed_in": "r²SCAN", "starting_structure": "a calculated one from the Alexandria database"}, "ground_state": {"method": "r²SCAN", "program": "dft", "energy_above_hull_meV_per_atom": 15, "magnetic_order": "antiferromagnetic", "kind_of_order_is_decided_in_this_method": false}, "notes_on_the_results": {"notes": ["The anisotropy is not settled, since the spins' response to spin–orbit coupling could not be solved.", "The remaining notes are on the crystal's structure and ground state.", "The magnetic order is undecided, since the lowest states are too close to rank with confidence."]}, "run_times": {"this_calculation": ["r²SCAN single point with force-theorem magnetic anisotropy, stopped by an error (20 atoms, 128 k-points, spin-polarised): 96 s on 16 vCPUs (AMD EPYC)."]}}